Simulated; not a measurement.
{"formula": "Sr4BiI5", "space_group": "C2/m", "property": "point defect", "of": {"defect": "Bi vacancy"}, "method": {"name": "HSE06 supercell at one k-point, with the atoms held where r²SCAN+rVV10 left them after a search in PBEsol, and corrected for its size", "program": "VASP 6.6.1, with our DFT code for the band gap and the permittivities, and pydefect 0.10.1 for the correction", "known_error": "Seven anion vacancies' levels were 0.5 eV from measured ones on average."}, "notes": ["Charges from +3 to +1 were calculated, in a supercell of 50 atoms whose images lie 12.5 Å apart. There, at one mean-value k-point, away from Γ, VASP relaxed eight defect structures with PBEsol, and then, with r²SCAN+rVV10, the best at each charge that the defect held. A relaxation stops, often at its first step in the second functional, once it is predicted to gain under 4 meV more in the first or 8 meV in the second, and that gain is counted. One that runs out of steps may have up to 50 meV left. The size correction (after Kumagai and Oba) uses a static permittivity of 6.2 to 8.0 by axis.", "A shallow level's depth isn't the hybrid's own, since the model takes its mass and permittivity from the study in r²SCAN.", "The remaining notes are on the crystal's structure and ground state.", "Without spin–orbit coupling, the gap in r²SCAN+rVV10 of a compound of Pb, Bi or Po can be far wider than the real one, as it is in PbTe and Bi₂Te₃.", "With spin–orbit coupling a gap in r²SCAN+rVV10 is usually too narrow, so it needn't be nearer the real one than the gap without."], "caution": "Some of these results are doubtful; see the notes after them.", "structure": {"cell": {"a": 20.584, "b": 4.78, "c": 9.294, "beta": 106.03}, "sites": [["Sr", "4i", 0.1651, 0, 0.1063], ["Sr", "4i", 0.4955, 0, 0.7559], ["Bi", "2a", 0, 0, 0], ["I", "2c", 0, 0, 0.5], ["I", "4i", 0.3322, 0, 0.1509], ["I", "4i", 0.3278, 0, 0.6485]], "relaxed_in": "r²SCAN+rVV10", "starting_structure": "a calculated one from the Open Quantum Materials Database"}, "values": {"host_band_gap_eV": 1.99, "stable_charges": [2, 1, 0], "further_charges_may_be_stable": true, "transition_levels": [{"charges": "+2/+1", "above_valence_band_eV": 0.32, "below_conduction_band_eV": 1.67}, {"charges": "+1/0", "above_valence_band_eV": 1.88, "below_conduction_band_eV": 0.11, "kind": "shallow donor"}]}, "ground_state": {"method": "r²SCAN+rVV10", "program": "our DFT code", "energy_above_hull_meV_per_atom": 7, "magnetic_order": "none"}, "repeats": [{"of": "the study of a defect in HSE06", "report": ["Our DFT code repeated one HSE06 run for each charge that counts, on the structure that was picked from VASP's runs, with its own PAW files. Counting from the valence-band top, it has (+2/+1) at 0.33 eV (0.32 eV); (+1/0) shallow, about 0.11 eV from the conduction-band bottom by a hydrogen-like model (shallow, about 0.11 eV from the conduction-band bottom by a hydrogen-like model). VASP's values are in brackets. Any hydrogen-like estimate comes from our DFT code's own mass. The gap, the step from the supercell's k-point to the true valence-band top and the permittivity weren't repeated. Our DFT code's orbitals weren't examined, so VASP's runs decide which states count. A shallow level is a hydrogen-like estimate, and the search for a deeper state wasn't repeated.", "VASP finds no acceptor level, and the states that our DFT code repeated give none."], "run_times": {"this_calculation": ["Our DFT code, HSE06 single point, 4 runs (1 k-point): from 92 s (49 atoms, charged cell) to 6.7 min (49 atoms, spin-polarised, charged cell) on 16 vCPUs, summing to 15 min.", "pydefect, finite-size charge corrections, 3 runs: 2 to 3 s each on 4 vCPUs, summing to 8 s.", "Our DFT code, r²SCAN+rVV10 single point with band energies (10 atoms, 48 k-points, bands at 26 k-points): 10 s on 16 vCPUs (Intel Xeon).", "Together these used 4.0 vCPU-hours."]}}], "notes_on_the_results": {"notes": ["VASP then ran HSE06 on three of the defect's structures and on the perfect cell, with the atoms held. Those are the states that were stable in r²SCAN or might become so, and the hybrid hasn't tested any other charge. The valence-band top is the perfect cell's highest level, moved by r²SCAN's step from its k-point to the true top, and the gap of 2.0 eV is HSE06's by our DFT code. These values leave out spin–orbit coupling, which narrows the ground state's gap by 0.28 eV.", "As the Fermi level rises through the gap, the defect's charge goes from +2 to +1, then 0. (+2/+1) lies 0.32 eV above the valence-band top and 1.67 eV below the conduction-band bottom. (+1/0) is shallow: no supercell had that charge, and a hydrogen-like model with a calculated band mass of 0.42 free-electron masses binds it by roughly 0.11 eV. No negative state was found to be stable in the gap.", "Counting from the valence-band top, the study from r²SCAN+rVV10's energies, in the same gap, has (+2/+1) at 0.32 eV; (+1/0) shallow, about 0.11 eV from the conduction-band bottom by a hydrogen-like model.", "At a charge of +2, with one unpaired electron and 67% of the atoms' spin on six Sr and two Bi, its 6 nearest Sr (at first 3.28 Å away) move about 0.15 Å outwards. At a charge of +1, its 6 nearest Sr (at first 3.28 Å away) move by under 0.05 Å on average.", "No run was made at a charge of 0, so a deeper state there isn't ruled out. No run was made at a negative charge, since the search stops where PBEsol shows no level of the defect's own for more electrons, so such a state isn't ruled out. No search was made for a distortion that traps its electron on the host's atoms, and one so light is taken to stay free.", "The study in r²SCAN has these doubts, which the hybrid hasn't tested. With the Fermi level at the valence-band top, I on Bi's site and a distant vacancy of I together cost 1.3 eV less, so there this vacancy may turn into such a pair."]}, "run_times": {"this_property": ["Our DFT code, r²SCAN single point, 2 runs (10 atoms): 7 s (24 k-points) and 32 s (96 k-points) on 4 vCPUs.", "Our DFT code, r²SCAN single point with band energies (10 atoms, 24 k-points, bands at 74 k-points): 14 s on 16 vCPUs (Intel Xeon).", "Our DFT code, r²SCAN single point with band energies, 2 runs (10 atoms): 13 s (48 k-points, bands at 4 k-points) and 30 s (24 k-points, bands at 37 k-points) on 4 vCPUs (Intel Xeon).", "Our DFT code, HSE06 single point with band energies (10 atoms, 30 k-points, bands at 2 k-points): 2.5 min on 16 vCPUs (Intel Xeon).", "Our DFT code, r²SCAN DFPT Γ-point phonons, permittivity and Born charges with their ground state (10 atoms, 36 k-points, further k-points of its own for the field's response): 2.2 min on 16 vCPUs (Intel Xeon).", "pydefect, finite-size charge corrections, 14 runs: 1 to 3 s each on 4 vCPUs, summing to 31 s.", "Its runs, timed or not, include those on the perfect crystal, and the semilocal search for the defect's structures."]}}